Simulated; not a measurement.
{"formula": "Rh2PdCu9", "space_group": "P4/mmm", "property": "relaxed structure and formation energy", "method": {"name": "r²SCAN", "program": "dft", "known_error": "On alloys and other crystals with few anions or none in our tests, it missed measured formation enthalpies by 0.05 eV per atom and volumes by 1.5% on average. Its competing phases and elements may have used any of our builds. Put on one zero, their energies agreed within 0.13 meV per atom in nine of ten, but about one magnetic run in fifty ended in another state."}, "notes": ["A learned potential took the relaxation's first steps, and DFT finished it. No distortion of lower symmetry was looked for, except any that an order of spins or orbitals brings, so the crystal may be unstable against one.", "The hull is built from a list of measured and predicted phases of these elements, in the same method. Most of those were relaxed by a learned potential and then loosely by DFT, which in a few left the potential's cell as it was.", "In our tests the cohesive energies of 22 transition metals missed by 0.4 eV per atom on average, and a compound carries its elements' errors in proportion.", "The states at the Fermi level are averaged over about 0.1 eV.", "A label such as Cu1 counts that element's sites, in the structure's order.", "The formation energy is relative to fcc Rh, fcc Pd (ferromagnetic in r²SCAN, unlike the real metal; the moments lower that metal by about 10 meV per Pd atom) and fcc Cu.", "Our list of phases has no other structure of this formula, so none was compared."], "structure": {"cell": {"a": 3.653, "c": 10.988}, "sites": [["Rh", "2g", 0, 0, 0.3347], ["Pd", "1a", 0, 0, 0], ["Cu", "1c", 0.5, 0.5, 0], ["Cu", "2e", 0, 0.5, 0.5], ["Cu", "2h", 0.5, 0.5, 0.3334], ["Cu", "4i", 0, 0.5, 0.1684]], "relaxed_in": "r²SCAN", "before_relaxation": {"source": "a calculated one from the Alexandria database", "space_group": "P4/mmm", "cell": {"a": 3.703, "c": 11.136}, "sites": [["Rh", "2g", 0, 0, 0.3351], ["Pd", "1a", 0, 0, 0], ["Cu", "1c", 0.5, 0.5, 0], ["Cu", "2e", 0, 0.5, 0.5], ["Cu", "2h", 0.5, 0.5, 0.3334], ["Cu", "4i", 0, 0.5, 0.1686]]}}, "values": {"formation_energy_eV_per_atom": -0.002, "energy_above_hull_meV_per_atom": 32, "cohesive_energy_eV_per_atom": 4.17, "band_gap_eV": 0.0, "states_at_fermi_level_per_eV_per_atom": 0.73, "unenhanced_sommerfeld_coefficient_mJ_per_K2_per_mol_of_atoms": 1.71, "density_g_per_cm3": 10.01, "volume_Å3_per_atom": 12.22, "magnetic_order": "none", "dimensions_of_bonding": 3, "is_polar": false, "nearest_neighbours_Å": {"Cu–Cu": 2.57, "Pd–Cu": 2.58, "Rh–Cu": 2.58}, "neighbours": {"Rh": "12 Cu at 2.58 Å [cuboctahedron]", "Pd": "12 Cu (4 at 2.58 and 8 at 2.60 Å) [cuboctahedron]", "Cu1": "4 Pd at 2.58 Å and 8 Cu at 2.60 Å [cuboctahedron]", "Cu2": "4 Rh at 2.58 Å and 8 Cu (4 at 2.58 and 4 at 2.59 Å) [cuboctahedron]", "Cu3": "8 Cu (4 at 2.57 and 4 at 2.59 Å) and 4 Rh at 2.58 Å [cuboctahedron]", "Cu4": "8 Cu (2 at 2.57, 4 at 2.58 and 2 at 2.60 Å), 2 Rh at 2.58 Å and 2 Pd at 2.60 Å [cuboctahedron]"}, "shortest_distances_of_other_pairs_Å": {"Rh–Rh": 3.63, "Pd–Pd": 3.65, "Rh–Pd": 3.68}, "lowest_mixture_of_other_formulas": [{"formula": "PdCu8", "space_group": "I4/mmm", "share_of_atoms": 0.75, "formation_energy_eV_per_atom": -0.045, "structure_is_from": "Alexandria"}, {"formula": "Rh", "share_of_atoms": 0.167}, {"formula": "Cu", "share_of_atoms": 0.083}], "energy_above_that_mixture_meV_per_atom": 32}, "notes_on_the_results": {"notes": ["No lower state came from starting with parallel or opposed spins."]}, "run_times": {"relaxation_and_ground_state": ["The learned potential PET-MAD, first guess at the structure, which DFT may not use (12 atoms): 11 s on 4 vCPUs (AMD EPYC).", "r²SCAN single point, 7 runs (12 atoms): from 13 s (256 k-points, light settings) to 66 s (256 k-points, spin-polarised, light settings) on 4 vCPUs (Intel Xeon), summing to 4.4 min.", "r²SCAN single point, 4 runs (24 atoms, 128 k-points, spin-polarised, light settings): 29 to 49 s each on 16 vCPUs (Intel Xeon), summing to 2.6 min.", "r²SCAN relaxation (12 atoms, 256 k-points, 4 steps): 18 s on 16 vCPUs (Intel Xeon).", "r²SCAN single point with band energies (12 atoms, 324 k-points, bands at 156 k-points): 18 s on 16 vCPUs (Intel Xeon).", "Together these used 69 vCPU-minutes."]}}